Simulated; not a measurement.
{"material": "amorphous SiO₂/largely crystalline HfO₂ with an oxide layer of 75% Th and 25% Mo", "family": "dipole layers between amorphous silica and largely crystalline hafnia", "design": {"dopant": "Mo", "codopant": "Th", "share": 75}, "added_cations_1e14_per_cm2": {"Mo": 1.81, "Th": 5.44}, "method": "Learned potentials made this structure. NEP89 quenched the two films, and PET-MAD relaxed them, and then, with every mass set to 25 u, melted the middle of the stack at 5000 K, held it at 3200 K for 4.5 ps, cooled it to 1400 K in 9 ps and then to 100 K, and relaxed it. r²SCAN at 500 eV (PAW, Γ point, dipole correction) then relaxed it for up to 12 steps, towards 0.12 eV/Å. Atoms tagged 0 stayed where the potentials put them, and those tagged 2 moved as one body. The undoped stacks' and crystalline oxides' values were calculated beforehand in the DFT code, with the same PAW files. A threshold shift is the vacuum step of a blank, which is the same stack with a layer of HfO₂, less this stack's.", "check_against_measurements": "This method missed its check: for six elements, differences between mean shifts were 0.32 V off, where 0.25 was allowed and predicting no change gives 0.44. That supports a large change's direction, and not its size. The other quantities are unchecked. No measured shift was compared for Mo. No measured shift was compared for Th.", "limits": "There is no silicon channel, gate metal or fixed charge, and the layer was put at the interface by hand. The potentials have no explicit long-range electrostatics. PET-MAD's energies favour large dipoles more than r²SCAN's do, so it probably exaggerates differences between layers. The slab's free faces can set its gap. The melt's height is fixed by an assumed volume for each oxide, which the added thickness mostly repeats.", "note": "This is one small glass. Its step scatters from glass to glass by 0.6 to 1.2 V, depending on the layer, so only the mean of many is a prediction. A state's shares are as the DFT code divides it among the atoms, and another division would give other shares.", "zero_of_the_shifts": "The blank only adds HfO₂ to HfO₂, which should shift nothing, yet its vacuum step lies 0.26 ± 0.05 V from that of the stack with no layer, for an unknown cause. So the zero of these shifts is unsure by about that much, and those from the blank were mostly more negative than the measured ones.", "threshold_shift_of_all_cells_V": {"mean": -0.302, "standard_error": 0.068, "cells": 125, "mean_from_the_stack_with_no_layer": -0.033}, "r2SCAN": {"vacuum_step_hafnia_less_silica_eV": -0.919, "slab_gap_eV": 2.255, "highest_filled_state_shares": {"O": 0.95, "Si": 0.0, "Hf": 0.05, "Th": 0.0, "Mo": 0.0}, "lowest_empty_state_shares": {"O": 0.38, "Si": 0.01, "Hf": 0.01, "Th": 0.03, "Mo": 0.57}, "threshold_shift_V": -0.699, "largest_force_left_eV_per_angstrom": 0.896, "dopants": {"Mo": {"effective_coordination_number": 4.41, "oxygen_bond_angstrom": 1.814, "share_of_its_oxygens_on_Si": 0.3, "share_of_its_oxygens_on_Hf": 0.3}, "Th": {"effective_coordination_number": 5.78, "oxygen_bond_angstrom": 2.347, "share_of_its_oxygens_on_Si": 0.41, "share_of_its_oxygens_on_Hf": 0.5}}, "Si_O_Si_bridges": 41, "oxygens_on_one_Si": 14, "O_O_bonds": 0}, "structure_from_the_learned_potentials": {"cell_angstrom": [10.5, 10.5, 30.0], "elements": "O O O O O O Si Si O Si Si O Si Si O O O Si O O O O O Si O Si O O O O O O Si O O Si Si Si O Si O O O O Si O O O Si O O Si Si Si O Si O O O Si O Si O O O Si O O O Si O O O Hf O Hf O O Hf O O O O O Hf Hf O O O O O O Hf O Hf O O O O Hf O O O O O O Hf Hf Hf Hf O O Hf O O O Hf Hf O O O Hf O O O Hf Hf Hf O Hf O O O Hf Hf O O Hf O O O O O Hf O O Th O O Th O O O Mo Th O O Mo O O O O Th O O O O Th O Th", "tags": "01001011010111000000111110000110010111011001010100001110001000111111111121122112221212221211211211112221111212112222212221212222212112111211211111111111111111111111111111", "positions_angstrom": [[6.141, 8.973, 7.486], [9.937, 0.939, 13.892], [9.391, 1.949, 9.246], [10.166, 5.298, 6.44], [10.481, 5.362, 10.974], [6.963, 2.756, 8.599], [8.326, 3.217, 9.387], [2.638, 7.682, 12.992], [1.742, 6.793, 5.668], [4.578, 8.477, 10.58], [8.683, 5.002, 7.046], [8.878, 0.635, 11.374], [9.386, 1.716, 12.539], [6.493, 7.407, 14.323], [5.403, 3.307, 6.641], [3.148, 7.397, 7.845], [1.824, 9.548, 8.169], [3.17, 6.574, 6.44], [3.683, 3.306, 8.619], [4.172, 9.455, 9.235], [6.225, 8.558, 10.923], [6.278, 0.252, 12.855], [9.857, 4.152, 15.446], [3.542, 3.319, 10.272], [4.354, 6.906, 10.253], [0.199, 6.823, 6.19], [8.494, 9.266, 6.762], [4.538, 7.1, 5.712], [6.724, 8.22, 5.191], [10.276, 9.046, 14.903], [0.827, 4.726, 13.232], [7.877, 6.436, 6.825], [0.592, 8.653, 8.756], [2.131, 3.852, 10.893], [10.077, 9.801, 9.24], [9.052, 0.437, 9.737], [0.865, 4.432, 14.828], [7.372, 7.413, 11.346], [7.638, 0.006, 9.0], [4.084, 5.952, 15.161], [7.238, 7.132, 12.931], [3.407, 5.007, 6.692], [8.854, 4.558, 8.62], [10.466, 2.716, 11.853], [5.357, 8.448, 6.129], [8.141, 2.513, 13.238], [4.016, 9.436, 6.471], [5.498, 8.65, 14.299], [8.147, 7.855, 5.98], [7.968, 3.675, 6.361], [6.979, 1.038, 6.653], [7.304, 10.127, 7.474], [5.783, 10.286, 14.322], [5.366, 5.679, 10.08], [9.012, 7.574, 11.164], [4.506, 4.257, 7.607], [0.11, 7.644, 7.592], [5.345, 5.358, 8.521], [7.723, 7.375, 15.412], [3.329, 9.028, 7.92], [9.567, 7.525, 5.212], [6.842, 2.643, 6.989], [7.78, 3.346, 10.874], [0.894, 7.691, 9.991], [3.585, 8.54, 11.916], [0.086, 6.976, 11.186], [4.763, 4.358, 10.834], [3.698, 6.988, 16.332], [6.855, 6.076, 10.57], [0.754, 4.135, 11.737], [1.854, 0.618, 15.238], [7.653, 2.382, 16.241], [10.404, 3.766, 24.807], [3.557, 9.47, 19.439], [10.377, 5.812, 21.088], [10.402, 10.457, 23.282], [5.152, 9.338, 22.995], [1.226, 8.052, 19.248], [5.054, 6.79, 20.632], [5.152, 6.616, 22.795], [5.153, 4.087, 22.985], [6.9, 3.767, 24.805], [6.959, 2.755, 20.943], [8.652, 9.342, 22.989], [5.19, 1.633, 20.647], [6.902, 5.205, 23.276], [10.405, 6.573, 24.747], [10.4, 1.323, 24.759], [6.995, 0.215, 21.146], [1.651, 9.337, 22.99], [10.445, 2.78, 20.559], [3.408, 5.429, 21.087], [1.651, 7.864, 24.379], [3.473, 0.229, 21.15], [3.767, 2.507, 15.064], [8.653, 4.092, 22.993], [8.339, 5.806, 18.971], [0.19, 9.818, 17.378], [10.497, 1.916, 17.013], [6.886, 9.367, 19.605], [5.16, 1.366, 22.798], [8.652, 6.619, 22.793], [3.399, 9.013, 24.809], [6.785, 7.907, 20.995], [5.167, 8.238, 19.15], [8.513, 3.06, 18.939], [6.9, 4.192, 19.453], [1.652, 2.618, 24.384], [8.533, 6.717, 20.777], [5.152, 7.866, 24.382], [1.416, 5.68, 15.712], [8.569, 0.3, 18.957], [10.404, 5.203, 23.276], [3.403, 6.57, 24.751], [1.657, 6.614, 22.793], [10.4, 9.014, 24.806], [3.402, 10.451, 23.281], [10.427, 9.617, 19.371], [6.902, 6.573, 24.75], [6.903, 9.015, 24.808], [8.653, 1.372, 22.798], [1.695, 1.779, 20.708], [1.654, 4.085, 22.989], [5.246, 0.184, 19.246], [3.404, 3.764, 24.806], [3.403, 5.203, 23.276], [8.651, 7.869, 24.378], [5.154, 2.619, 24.38], [3.405, 1.322, 24.75], [8.69, 1.668, 20.601], [1.648, 1.365, 22.801], [7.558, 8.336, 17.845], [6.902, 5.39, 21.142], [6.902, 10.457, 23.283], [1.808, 0.959, 17.33], [10.351, 0.239, 21.111], [5.29, 5.489, 19.074], [8.653, 2.619, 24.384], [1.72, 0.301, 19.323], [6.999, 10.348, 15.404], [6.907, 1.324, 24.758], [3.458, 2.746, 20.544], [1.91, 3.178, 14.86], [1.749, 6.514, 20.558], [1.148, 7.276, 12.407], [5.474, 2.877, 18.918], [1.651, 7.788, 16.609], [1.705, 2.69, 18.645], [8.981, 8.444, 19.996], [10.371, 3.915, 18.144], [4.093, 4.453, 15.849], [2.881, 9.576, 17.49], [5.692, 6.043, 14.706], [8.122, 6.798, 17.15], [3.619, 4.032, 18.431], [7.282, 5.2, 16.888], [4.051, 1.96, 10.937], [0.924, 10.125, 14.033], [3.3, 7.92, 20.757], [5.474, 3.119, 13.889], [1.673, 5.387, 18.826], [2.267, 8.626, 14.294], [6.089, 2.178, 11.874], [3.511, 2.072, 16.98], [1.175, 10.169, 12.367], [3.377, 6.385, 13.701], [4.488, 0.663, 14.68], [8.811, 0.492, 16.335], [9.858, 6.749, 17.085], [7.495, 3.934, 14.901]]}, "structure_after_r2SCAN": {"cell_angstrom": [10.5, 10.5, 30.0], "elements": "O O O O O O Si Si O Si Si O Si Si O O O Si O O O O O Si O Si O O O O O O Si O O Si Si Si O Si O O O O Si O O O Si O O Si Si Si O Si O O O Si O Si O O O Si O O O Si O O O Hf O Hf O O Hf O O O O O Hf Hf O O O O O O Hf O Hf O O O O Hf O O O O O O Hf Hf Hf Hf O O Hf O O O Hf Hf O O O Hf O O O Hf Hf Hf O Hf O O O Hf Hf O O Hf O O O O O Hf O O Th O O Th O O O Mo Th O O Mo O O O O Th O O O O Th O Th", "tags": "01001011010111000000111110000110010111011001010100001110001000111111111121122112221212221211211211112221111212112222212221212222212112111211211111111111111111111111111111", "positions_angstrom": [[6.141, 8.973, 7.486], [9.988, 1.066, 13.853], [9.391, 1.949, 9.246], [10.166, 5.298, 6.44], [10.472, 5.434, 11.196], [6.963, 2.756, 8.599], [8.33, 3.215, 9.385], [2.666, 7.874, 12.917], [1.742, 6.793, 5.668], [4.605, 8.502, 10.538], [8.683, 5.002, 7.046], [8.967, 0.692, 11.374], [9.375, 1.827, 12.524], [6.517, 7.698, 14.179], [5.403, 3.307, 6.641], [3.148, 7.397, 7.845], [1.824, 9.548, 8.169], [3.17, 6.574, 6.44], [3.683, 3.306, 8.619], [4.172, 9.455, 9.235], [6.254, 8.585, 10.809], [6.562, 0.246, 12.646], [9.8, 4.448, 14.877], [3.535, 3.332, 10.254], [4.362, 6.921, 10.273], [0.199, 6.823, 6.19], [8.494, 9.266, 6.762], [4.538, 7.1, 5.712], [6.724, 8.22, 5.191], [10.475, 9.096, 14.791], [1.453, 4.64, 13.206], [7.877, 6.436, 6.825], [0.592, 8.653, 8.756], [2.095, 3.906, 10.724], [10.077, 9.801, 9.24], [9.06, 0.444, 9.745], [0.95, 4.525, 14.784], [7.392, 7.459, 11.243], [7.638, 0.006, 9.0], [4.137, 6.205, 14.986], [7.232, 7.216, 12.831], [3.407, 5.007, 6.692], [8.854, 4.558, 8.62], [10.474, 2.854, 11.913], [5.357, 8.448, 6.129], [8.118, 2.568, 13.246], [4.016, 9.436, 6.471], [5.481, 8.895, 14.14], [8.147, 7.855, 5.98], [7.968, 3.675, 6.361], [6.979, 1.038, 6.653], [7.304, 10.127, 7.474], [5.91, 10.494, 14.106], [5.365, 5.691, 10.076], [9.028, 7.63, 11.1], [4.506, 4.257, 7.607], [0.11, 7.644, 7.592], [5.345, 5.358, 8.521], [7.765, 7.86, 15.198], [3.329, 9.028, 7.92], [9.567, 7.525, 5.212], [6.842, 2.643, 6.989], [7.796, 3.372, 10.867], [0.912, 7.669, 9.973], [3.603, 8.682, 11.826], [0.102, 7.055, 11.221], [4.749, 4.377, 10.819], [3.701, 7.07, 16.272], [6.867, 6.088, 10.538], [0.871, 4.191, 11.755], [2.05, 0.846, 14.897], [7.505, 2.92, 16.109], [10.538, 4.69, 24.465], [3.771, 10.351, 18.994], [10.5, 6.629, 20.775], [10.536, 11.38, 22.94], [5.286, 10.262, 22.652], [1.082, 8.75, 18.949], [5.172, 7.642, 20.266], [5.286, 7.54, 22.453], [5.287, 5.01, 22.643], [7.034, 4.691, 24.463], [7.05, 3.621, 20.633], [8.786, 10.265, 22.647], [5.304, 2.508, 20.29], [7.036, 6.129, 22.933], [10.539, 7.496, 24.405], [10.534, 2.247, 24.417], [7.148, 1.09, 20.811], [1.785, 10.26, 22.648], [10.629, 3.611, 20.117], [3.547, 6.344, 20.807], [1.785, 8.788, 24.037], [3.583, 1.119, 20.774], [3.85, 2.694, 14.859], [8.787, 5.015, 22.651], [8.53, 6.566, 18.726], [0.254, 10.554, 17.028], [10.4, 2.613, 16.892], [7.058, 10.183, 19.307], [5.294, 2.289, 22.456], [8.786, 7.543, 22.45], [3.533, 9.936, 24.467], [6.892, 8.75, 20.684], [5.364, 9.079, 18.771], [8.591, 3.843, 18.665], [6.999, 5.018, 19.115], [1.786, 3.541, 24.042], [8.662, 7.581, 20.465], [5.286, 8.789, 24.04], [1.391, 5.655, 15.866], [8.664, 1.076, 18.63], [10.538, 6.127, 22.934], [3.537, 7.494, 24.409], [1.791, 7.538, 22.451], [10.534, 9.938, 24.464], [3.536, 11.374, 22.939], [10.532, 10.455, 19.044], [7.035, 7.497, 24.408], [7.036, 9.938, 24.466], [8.787, 2.295, 22.456], [1.87, 2.57, 20.308], [1.788, 5.008, 22.647], [5.448, 1.036, 18.911], [3.537, 4.688, 24.464], [3.537, 6.126, 22.934], [8.785, 8.793, 24.035], [5.288, 3.543, 24.038], [3.539, 2.246, 24.408], [8.789, 2.515, 20.262], [1.782, 2.288, 22.459], [7.866, 8.98, 17.602], [7.02, 6.268, 20.801], [7.036, 11.381, 22.941], [1.734, 1.708, 16.845], [10.513, 1.128, 20.755], [5.379, 6.31, 18.749], [8.787, 3.542, 24.042], [1.859, 1.091, 18.883], [6.97, 10.679, 15.302], [7.041, 2.248, 24.416], [3.564, 3.624, 20.157], [1.813, 3.177, 15.236], [1.865, 7.359, 20.261], [1.16, 7.406, 12.425], [5.582, 3.712, 18.552], [1.739, 8.225, 16.599], [1.893, 3.517, 18.15], [9.091, 9.368, 19.85], [10.501, 4.709, 17.924], [4.101, 4.676, 15.518], [2.921, 9.994, 17.2], [5.755, 6.355, 14.669], [8.268, 7.377, 16.917], [3.744, 4.841, 17.957], [7.434, 5.736, 16.744], [3.995, 1.992, 10.975], [0.984, 10.254, 13.908], [3.386, 8.798, 20.241], [5.553, 3.454, 13.706], [1.895, 6.28, 18.506], [2.418, 8.817, 14.219], [6.071, 2.23, 11.88], [3.772, 2.278, 16.719], [1.153, 10.197, 12.212], [3.444, 6.579, 13.56], [4.639, 0.995, 14.146], [8.76, 1.143, 16.155], [9.991, 7.191, 16.736], [7.515, 4.368, 14.65]]}, "run_times": ["melt and quench of 2 cells with the learned potential PET-MAD, 64 runs (170 atoms): 2,316 to 6,025 s each on 4 vCPUs (AMD EPYC, Intel Xeon).", "r²SCAN relaxation, 127 runs (170 atoms): 137 to 1,621 s each on 16 vCPUs (AMD EPYC, Intel Xeon).", "HSE06 single point, 4 runs (170 atoms): 528 to 2,302 s each on 16 vCPUs (AMD EPYC, Intel Xeon)."]}